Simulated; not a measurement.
{"formula": "Rb2ReH9", "space_group": "P-62m", "property": "band gap", "method": {"name": "HSE06, without phonons or spin–orbit coupling, but for the values that name the coupling", "program": "dft"}, "notes": ["The change that spin–orbit coupling makes to the gap is from HSE06 made self-consistent with it."], "values": {"band_gap_eV": 6.22, "gap_type": "indirect", "valence_top_at": "L", "conduction_bottom_at": "Γ", "least_direct_gap_eV": 6.4, "least_direct_gap_at": "Γ", "band_gap_with_spin_orbit_eV": 6.1, "least_direct_gap_with_spin_orbit_eV": 6.21}, "structure": {"cell": {"a": 9.926, "c": 5.744}, "sites": [["Rb", "3f", 0.4094, 0, 0], ["Rb", "3g", 0.7378, 0, 0.5], ["Re", "1a", 0, 0, 0], ["Re", "2d", "1/3", "2/3", 0.5], ["H", "3f", 0.8313, 0, 0], ["H", "6i", 0.1216, 0, 0.2071], ["H", "6k", 0.1498, 0.519, 0.5], ["H", "12l", 0.2291, 0.6924, 0.2873]], "relaxed_in": "r²SCAN", "starting_structure": "a guess, made by putting other elements into another crystal's structure, and relaxing or resizing it with learned potentials"}, "ground_state": {"method": "r²SCAN", "program": "dft", "energy_above_hull_meV_per_atom": 0, "band_gap_eV": 5.55, "band_gap_with_spin_orbit_eV": 5.45, "magnetic_order": "none"}, "notes_on_the_results": {"on_the_method": {"known_error": "In our tests on 19 crystals other than halides to which it gave over 6 eV, HSE06 missed the measured gap, mostly an edge of absorption, by 0.65 eV on average, and was usually too narrow."}}, "run_times": {"this_property": ["HSE06 single point with band energies, 2 runs (36 atoms): 14 s (12 k-points, bands at 2 k-points) and 41 s (16 k-points, bands at 3 k-points) on 16 vCPUs.", "HSE06+SOC single point with band energies (36 atoms, 12 k-points, bands at 2 k-points): 1.7 min on 32 vCPUs (Intel Xeon).", "Together these used 68 vCPU-minutes."]}}